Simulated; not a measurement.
{"material": "amorphous BaO on InGaAs₂", "family": "amorphous insulators on silicon, germanium and other cubic channels", "design": {"channel": "InGaAs2", "host": "Ba", "guest": null, "share": 0.3, "nitrogen": 0}, "what": "one periodic stack of amorphous BaO and InGaAs₂(001), with two interfaces", "formula": "Ba61Ga24In24As40O73", "method": "A stack is periodic, with two abrupt interfaces on InGaAs₂(001), and has no native oxide, interlayer, hydrogen or fixed charge. Both of the channel's faces end in Ga and In. The insulator has just enough extra anions to take the electrons of the faces' cut bonds. The channel is an unstrained, ordered cell of eight atoms, and not a random alloy. The insulator was melted and quenched between the faces by the learned potential PET-MAD, with every mass set to 25 u, under restraints that keep the channel whole, its back bonds free of anions, the anions apart and the film unpolarised. Then r²SCAN relaxed it for up to about eight steps at one k-point, with the channel's inner planes held, and lined up the two sides by the potentials at their atoms. The insulator's edges are medians over 6 cells of the glass alone, which PET-MAD quenched and r²SCAN relaxed. They are from PBE0 with 1/ε∞ of exact exchange, in one snapshot of PET-MAD's zero-point and 300 K vibrations. The channel's edges are HSE06's at r²SCAN's lattice, with the valence edge raised as spin–orbit coupling raises r²SCAN's. The code is our DFT code, but for the channel's lattice and spin–orbit shift and the glass's ε∞, which are VASP's.", "check_against_measurements": {"summary": "This method failed its check, against internal photoemission from one group on 12 channels and photoemission from seven groups on silicon. Between channels, a change in the insulator's conduction edge over the channel's valence edge was 0.68 eV off (root mean square), where 0.5 was allowed and predicting no change gives 0.70. A change of insulator was 0.69 eV off for electrons, against 0.64, and 0.87 for holes, against 0.92. Without silica, both were about twice as far off as predicting no change. Against internal photoemission, the conduction edges of insulators other than silica lay 0.5 eV too low on silicon, on average, and 0.5 eV too high on germanium. Barriers for holes were 0.7 eV too high on average, and Al₂O₃'s and HfO₂'s on silicon 0.9 to 2.3 eV too high. Nine of the alloy channels weren't compared, SiGe among them. The channel's gap, which the barrier for electrons subtracts, is unchecked, as are the density, the permittivity and the bonds.", "properties": {}}, "caveats": ["The potential feels no long-range field, and it sets where the ions near the interface end up, and so the interface's dipole. Melting eight pairs again in r²SCAN moved their mean barriers by up to 0.7 eV, and the standard errors leave that out.", "A stack has a gap if r²SCAN gives it over 0.3 eV at its one k-point. The others are averaged in, and the mean is unsound if they are the majority.", "By our own rule, a cell is partly crystallised if its cations' strongest Bragg peak is over half a perfect crystal's. Glassy ones have 0.15 to 0.4 of it, and some lie between.", "The hybrid's gaps of these glasses can miss those of real films by about 2 eV either way. Silica's is 9.9 eV against a measured 8.9 (Afanas'ev and Stesmans, 2000)."], "this_stack": {"electron_barrier_ev": 2.078, "hole_barrier_ev": 1.098, "r2scan_gap_at_one_k_point_ev": 1.148}, "mean_of_all_stacks": {"electron_barrier_ev": 1.873, "hole_barrier_ev": 1.303, "percent_with_a_gap": 100.0}, "partly_crystallised": false, "strongest_bragg_peak_of_the_cations": 0.287, "mean_atom_of_the_channel_faces": {"bonds_to_insulator_anions": 2.0, "bonds_to_insulator_cations": 0.0, "bonds_along_the_face": 0.0, "share_with_under_four_bonds": 0.0}, "largest_force_left_ev_angstrom": 0.06, "quench_ps": 13.8, "structure_from_learned_potential": {"lattice_angstrom": [[11.782, 0.0, 0.0], [0.0, 11.782, 0.0], [0.0, 0.0, 42.256]], "sites_fractional": [["Ga", 0.983, 0.9933, 0.3517], ["In", 0.2579, 0.2634, 0.3487], ["Ga", 0.0159, 0.5151, 0.3434], ["In", 0.2293, 0.7414, 0.3484], ["Ga", 0.5133, 0.0177, 0.3499], ["In", 0.7424, 0.2382, 0.348], ["Ga", 0.4793, 0.4896, 0.3461], ["In", 0.7699, 0.776, 0.3493], ["As", 0.1129, 0.3688, 0.3127], ["As", 0.3848, 0.1268, 0.3147], ["As", 0.1129, 0.8847, 0.3156], ["As", 0.3812, 0.6327, 0.3136], ["As", 0.6172, 0.3779, 0.3147], ["As", 0.8863, 0.1251, 0.3141], ["As", 0.6101, 0.8733, 0.316], ["As", 0.8839, 0.6339, 0.313], ["Ga", 0.9983, 0.2473, 0.278], ["In", 0.2518, 0.0018, 0.2791], ["Ga", 0.0013, 0.7546, 0.2784], ["In", 0.2499, 0.5, 0.2788], ["Ga", 0.5004, 0.251, 0.279], ["In", 0.7475, 0.9988, 0.2795], ["Ga", 0.5, 0.7503, 0.2786], ["In", 0.7515, 0.5025, 0.2788], ["As", 0.1151, 0.125, 0.244], ["As", 0.385, 0.375, 0.244], ["As", 0.1151, 0.625, 0.244], ["As", 0.385, 0.875, 0.244], ["As", 0.6151, 0.125, 0.244], ["As", 0.885, 0.375, 0.244], ["As", 0.6151, 0.625, 0.244], ["As", 0.885, 0.875, 0.244], ["Ga", 0.0, 0.0, 0.2091], ["In", 0.25, 0.25, 0.2091], ["Ga", 0.0, 0.5, 0.2091], ["In", 0.25, 0.75, 0.2091], ["Ga", 0.5, 0.0, 0.2091], ["In", 0.75, 0.25, 0.2091], ["Ga", 0.5, 0.5, 0.2091], ["In", 0.75, 0.75, 0.2091], ["As", 0.1151, 0.375, 0.1743], ["As", 0.385, 0.125, 0.1743], ["As", 0.1151, 0.875, 0.1743], ["As", 0.385, 0.625, 0.1743], ["As", 0.6151, 0.375, 0.1743], ["As", 0.885, 0.125, 0.1743], ["As", 0.6151, 0.875, 0.1743], ["As", 0.885, 0.625, 0.1743], ["Ga", 0.0, 0.25, 0.1394], ["In", 0.25, 0.0, 0.1394], ["Ga", 0.0, 0.75, 0.1394], ["In", 0.25, 0.5, 0.1394], ["Ga", 0.5, 0.25, 0.1394], ["In", 0.75, 0.0, 0.1394], ["Ga", 0.5, 0.75, 0.1394], ["In", 0.75, 0.5, 0.1394], ["As", 0.1151, 0.125, 0.1046], ["As", 0.385, 0.375, 0.1046], ["As", 0.1151, 0.625, 0.1046], ["As", 0.385, 0.875, 0.1046], ["As", 0.6151, 0.125, 0.1046], ["As", 0.885, 0.375, 0.1046], ["As", 0.6151, 0.625, 0.1046], ["As", 0.885, 0.875, 0.1046], ["Ga", 0.9987, 0.005, 0.0691], ["In", 0.2452, 0.2498, 0.0676], ["Ga", 0.9999, 0.501, 0.0701], ["In", 0.2466, 0.7531, 0.0702], ["Ga", 0.5021, 0.9975, 0.0707], ["In", 0.7447, 0.2547, 0.0699], ["Ga", 0.4966, 0.4989, 0.0713], ["In", 0.7476, 0.757, 0.07], ["As", 0.1031, 0.3781, 0.032], ["As", 0.378, 0.1037, 0.0351], ["As", 0.1193, 0.8814, 0.0336], ["As", 0.3806, 0.6188, 0.0373], ["As", 0.5973, 0.3706, 0.0353], ["As", 0.8807, 0.1403, 0.0329], ["As", 0.6226, 0.8869, 0.0337], ["As", 0.8866, 0.6329, 0.0367], ["Ga", 0.9482, 0.3035, 0.9955], ["In", 0.2994, 0.9432, 0.996], ["Ga", 0.0134, 0.7423, 0.001], ["In", 0.2259, 0.523, 0.0012], ["Ga", 0.4912, 0.2227, 0.0014], ["In", 0.7229, 0.0492, 0.9972], ["Ga", 0.5096, 0.7379, 0.0068], ["In", 0.7359, 0.5117, 0.0085], ["O", 0.2255, 0.7559, 0.6784], ["Ba", 0.1817, 0.3776, 0.4756], ["Ba", 0.7033, 0.0806, 0.5094], ["O", 0.8015, 0.9417, 0.6768], ["O", 0.7403, 0.3067, 0.5186], ["O", 0.227, 0.9777, 0.9533], ["O", 0.3231, 0.2269, 0.896], ["O", 0.4968, 0.722, 0.6448], ["Ba", 0.8837, 0.4625, 0.6765], ["O", 0.0824, 0.4416, 0.5256], ["O", 0.1205, 0.6489, 0.9843], ["Ba", 0.0005, 0.0031, 0.4654], ["Ba", 0.038, 0.3658, 0.7449], ["O", 0.2667, 0.2607, 0.7494], ["Ba", 0.9825, 0.6792, 0.408], ["O", 0.8392, 0.4046, 0.9803], ["O", 0.3788, 0.9779, 0.6074], ["Ba", 0.1784, 0.0744, 0.605], ["O", 0.5931, 0.1492, 0.8881], ["Ba", 0.583, 0.3815, 0.6952], ["Ba", 0.6831, 0.4489, 0.561], ["O", 0.9702, 0.2525, 0.4651], ["O", 0.3993, 0.272, 0.9698], ["Ba", 0.2189, 0.7538, 0.463], ["O", 0.0368, 0.2547, 0.8005], ["Ba", 0.6127, 0.0388, 0.8387], ["O", 0.4743, 0.0616, 0.5153], ["Ba", 0.2651, 0.2762, 0.689], ["Ba", 0.759, 0.0213, 0.6214], ["Ba", 0.9647, 0.8238, 0.9008], ["O", 0.8151, 0.8107, 0.6093], ["Ba", 0.4461, 0.6386, 0.5085], ["Ba", 0.2306, 0.0046, 0.4004], ["O", 0.8102, 0.6931, 0.9083], ["O", 0.9753, 0.6435, 0.6665], ["Ba", 0.5946, 0.291, 0.7843], ["Ba", 0.9873, 0.132, 0.6766], ["Ba", 0.3532, 0.4645, 0.7582], ["O", 0.3939, 0.4553, 0.675], ["O", 0.033, 0.0512, 0.5221], ["Ba", 0.2458, 0.7169, 0.9383], ["Ba", 0.2968, 0.3956, 0.5602], ["O", 0.5103, 0.7716, 0.4582], ["O", 0.7305, 0.4602, 0.8153], ["O", 0.515, 0.5465, 0.3851], ["Ba", 0.013, 0.0245, 0.9699], ["O", 0.6049, 0.1579, 0.9777], ["O", 0.7108, 0.9987, 0.5622], ["Ba", 0.4297, 0.6834, 0.6995], ["O", 0.7712, 0.9715, 0.4614], ["Ba", 0.0089, 0.2818, 0.4031], ["O", 0.557, 0.1932, 0.7276], ["Ba", 0.4948, 0.5141, 0.6214], ["O", 0.14, 0.5473, 0.4443], ["Ba", 0.3526, 0.9299, 0.6668], ["Ba", 0.6836, 0.7788, 0.5625], ["Ba", 0.0541, 0.6899, 0.7216], ["O", 0.6289, 0.1115, 0.3632], ["O", 0.9423, 0.4702, 0.3786], ["Ba", 0.7378, 0.7928, 0.9557], ["O", 0.1235, 0.8471, 0.5885], ["O", 0.1963, 0.0804, 0.6683], ["O", 0.086, 0.6773, 0.9044], ["Ba", 0.7303, 0.5853, 0.7681], ["O", 0.9006, 0.1771, 0.7305], ["Ba", 0.3687, 0.7681, 0.594], ["O", 0.7526, 0.157, 0.8111], ["Ba", 0.7343, 0.5101, 0.3917], ["O", 0.0666, 0.3372, 0.6785], ["O", 0.8896, 0.8839, 0.3682], ["O", 0.4525, 0.9917, 0.3894], ["O", 0.2811, 0.5048, 0.9547], ["Ba", 0.4871, 0.1167, 0.5749], ["O", 0.3767, 0.3848, 0.3607], ["Ba", 0.7681, 0.3287, 0.458], ["O", 0.0147, 0.065, 0.3892], ["O", 0.6164, 0.6375, 0.9874], ["Ba", 0.2128, 0.2993, 0.94], ["Ba", 0.1259, 0.6549, 0.5588], ["Ba", 0.7758, 0.0292, 0.4053], ["Ba", 0.9508, 0.5858, 0.4899], ["Ba", 0.4011, 0.0745, 0.7479], ["O", 0.5327, 0.6232, 0.5639], ["O", 0.4146, 0.8168, 0.9794], ["O", 0.7735, 0.2685, 0.3955], ["O", 0.2445, 0.9772, 0.4599], ["O", 0.7276, 0.7325, 0.3952], ["O", 0.5613, 0.5145, 0.7398], ["Ba", 0.1886, 0.5523, 0.6575], ["Ba", 0.4963, 0.2816, 0.5049], ["O", 0.2372, 0.2326, 0.3966], ["O", 0.4653, 0.1147, 0.8039], ["O", 0.2723, 0.7491, 0.5241], ["O", 0.8526, 0.4059, 0.8922], ["O", 0.8111, 0.5419, 0.4464], ["Ba", 0.4706, 0.9877, 0.4599], ["Ba", 0.4923, 0.4678, 0.9586], ["Ba", 0.9684, 0.2572, 0.5275], ["O", 0.958, 0.0537, 0.6137], ["O", 0.7974, 0.0047, 0.9551], ["O", 0.0082, 0.2394, 0.9604], ["Ba", 0.2519, 0.9968, 0.5247], ["Ba", 0.2791, 0.5264, 0.4003], ["Ba", 0.8735, 0.3231, 0.8354], ["O", 0.5884, 0.4261, 0.9101], ["O", 0.8024, 0.6944, 0.5215], ["Ba", 0.0203, 0.8353, 0.6422], ["O", 0.2764, 0.184, 0.5599], ["O", 0.5168, 0.3404, 0.573], ["O", 0.8908, 0.5338, 0.7343], ["Ba", 0.7233, 0.7272, 0.656], ["O", 0.4961, 0.9062, 0.7149], ["O", 0.3629, 0.4418, 0.5015], ["Ba", 0.4741, 0.3226, 0.8672], ["Ba", 0.7392, 0.258, 0.9251], ["Ba", 0.7058, 0.5451, 0.8742], ["O", 0.4007, 0.3774, 0.8109], ["Ba", 0.6856, 0.0142, 0.7197], ["Ba", 0.9561, 0.5307, 0.9303], ["Ba", 0.5023, 0.7616, 0.3982], ["O", 0.2507, 0.5698, 0.5994], ["Ba", 0.7343, 0.7552, 0.4631], ["O", 0.1797, 0.5404, 0.7314], ["O", 0.0068, 0.78, 0.4603], ["Ba", 0.2602, 0.2276, 0.8106], ["Ba", 0.929, 0.0957, 0.7802], ["Ba", 0.441, 0.0972, 0.9282], ["Ba", 0.4936, 0.2355, 0.3995], ["O", 0.1284, 0.6036, 0.3616], ["Ba", 0.9417, 0.9216, 0.5614], ["O", 0.6862, 0.5013, 0.6501], ["O", 0.9497, 0.8051, 0.9658], ["O", 0.5646, 0.2083, 0.4528], ["O", 0.2712, 0.7628, 0.3958]]}, "structure_after_r2scan": {"lattice_angstrom": [[11.782, 0.0, 0.0], [0.0, 11.782, 0.0], [0.0, 0.0, 42.256]], "sites_fractional": [["Ga", 0.9844, 0.9926, 0.3508], ["In", 0.2643, 0.2579, 0.3482], ["Ga", 0.0185, 0.5077, 0.3429], ["In", 0.2315, 0.7335, 0.3487], ["Ga", 0.5193, 0.0136, 0.3492], ["In", 0.7471, 0.2365, 0.3485], ["Ga", 0.4865, 0.4848, 0.345], ["In", 0.7751, 0.7693, 0.3504], ["As", 0.1178, 0.364, 0.3119], ["As", 0.3888, 0.122, 0.3138], ["As", 0.1139, 0.8783, 0.3157], ["As", 0.3855, 0.6305, 0.3132], ["As", 0.6229, 0.3742, 0.3136], ["As", 0.8898, 0.1265, 0.3133], ["As", 0.6146, 0.8673, 0.3158], ["As", 0.8889, 0.632, 0.3128], ["Ga", 0.9992, 0.2479, 0.2777], ["In", 0.2503, 0.9996, 0.2796], ["Ga", 0.0024, 0.7541, 0.2785], ["In", 0.2514, 0.5003, 0.2793], ["Ga", 0.5013, 0.2505, 0.2791], ["In", 0.7483, 0.9986, 0.2804], ["Ga", 0.5008, 0.7505, 0.2787], ["In", 0.7535, 0.5039, 0.279], ["As", 0.1151, 0.125, 0.244], ["As", 0.385, 0.375, 0.244], ["As", 0.1151, 0.625, 0.244], ["As", 0.385, 0.875, 0.244], ["As", 0.6151, 0.125, 0.244], ["As", 0.885, 0.375, 0.244], ["As", 0.6151, 0.625, 0.244], ["As", 0.885, 0.875, 0.244], ["Ga", 0.0, 0.0, 0.2091], ["In", 0.25, 0.25, 0.2091], ["Ga", 0.0, 0.5, 0.2091], ["In", 0.25, 0.75, 0.2091], ["Ga", 0.5, 0.0, 0.2091], ["In", 0.75, 0.25, 0.2091], ["Ga", 0.5, 0.5, 0.2091], ["In", 0.75, 0.75, 0.2091], ["As", 0.1151, 0.375, 0.1743], ["As", 0.385, 0.125, 0.1743], ["As", 0.1151, 0.875, 0.1743], ["As", 0.385, 0.625, 0.1743], ["As", 0.6151, 0.375, 0.1743], ["As", 0.885, 0.125, 0.1743], ["As", 0.6151, 0.875, 0.1743], ["As", 0.885, 0.625, 0.1743], ["Ga", 0.0, 0.25, 0.1394], ["In", 0.25, 0.0, 0.1394], ["Ga", 0.0, 0.75, 0.1394], ["In", 0.25, 0.5, 0.1394], ["Ga", 0.5, 0.25, 0.1394], ["In", 0.75, 0.0, 0.1394], ["Ga", 0.5, 0.75, 0.1394], ["In", 0.75, 0.5, 0.1394], ["As", 0.1151, 0.125, 0.1046], ["As", 0.385, 0.375, 0.1046], ["As", 0.1151, 0.625, 0.1046], ["As", 0.385, 0.875, 0.1046], ["As", 0.6151, 0.125, 0.1046], ["As", 0.885, 0.375, 0.1046], ["As", 0.6151, 0.625, 0.1046], ["As", 0.885, 0.875, 0.1046], ["Ga", 0.9994, 0.0044, 0.0687], ["In", 0.2464, 0.2484, 0.0675], ["Ga", 0.0009, 0.5006, 0.0697], ["In", 0.2481, 0.7511, 0.07], ["Ga", 0.5023, 0.9969, 0.0703], ["In", 0.7462, 0.2531, 0.0696], ["Ga", 0.4976, 0.4983, 0.071], ["In", 0.7488, 0.7556, 0.0698], ["As", 0.1052, 0.3772, 0.032], ["As", 0.3779, 0.103, 0.0347], ["As", 0.1186, 0.8782, 0.0333], ["As", 0.3821, 0.6179, 0.0367], ["As", 0.5993, 0.3702, 0.0351], ["As", 0.8838, 0.1386, 0.0328], ["As", 0.6225, 0.8844, 0.0336], ["As", 0.8877, 0.632, 0.0362], ["Ga", 0.9515, 0.3016, 0.9952], ["In", 0.2996, 0.9386, 0.9963], ["Ga", 0.0138, 0.7391, 0.9994], ["In", 0.2288, 0.5208, 1.0], ["Ga", 0.4942, 0.2232, 0.0014], ["In", 0.7251, 0.0443, 0.9974], ["Ga", 0.5121, 0.7351, 0.0057], ["In", 0.7379, 0.5103, 0.0076], ["O", 0.2508, 0.7004, 0.6869], ["Ba", 0.1892, 0.3586, 0.4761], ["Ba", 0.7212, 0.048, 0.5144], ["O", 0.8238, 0.8793, 0.6785], ["O", 0.7592, 0.2733, 0.5218], ["O", 0.2284, 0.9662, 0.9531], ["O", 0.3253, 0.2111, 0.8973], ["O", 0.5146, 0.6695, 0.6477], ["Ba", 0.9035, 0.4111, 0.6731], ["O", 0.0934, 0.4191, 0.5265], ["O", 0.1173, 0.6414, 0.9831], ["Ba", 0.009, 0.9835, 0.4655], ["Ba", 0.0457, 0.309, 0.7457], ["O", 0.2803, 0.1974, 0.7508], ["Ba", 0.9936, 0.655, 0.4109], ["O", 0.8415, 0.4016, 0.98], ["O", 0.3935, 0.9288, 0.6113], ["Ba", 0.1868, 0.0196, 0.6075], ["O", 0.5963, 0.1298, 0.8911], ["Ba", 0.6039, 0.3317, 0.6955], ["Ba", 0.6937, 0.4009, 0.571], ["O", 0.9829, 0.2306, 0.4651], ["O", 0.4039, 0.2728, 0.9696], ["Ba", 0.2366, 0.7378, 0.4633], ["O", 0.0513, 0.2043, 0.8034], ["Ba", 0.6283, 0.0045, 0.8456], ["O", 0.4929, 0.038, 0.5165], ["Ba", 0.271, 0.2172, 0.6902], ["Ba", 0.767, 0.9712, 0.625], ["Ba", 0.9636, 0.8147, 0.8974], ["O", 0.8239, 0.7625, 0.6106], ["Ba", 0.4604, 0.6036, 0.5093], ["Ba", 0.2406, 0.9953, 0.4013], ["O", 0.8133, 0.6828, 0.9063], ["O", 0.0045, 0.5882, 0.6666], ["Ba", 0.6152, 0.2445, 0.7876], ["Ba", 0.9987, 0.0659, 0.6807], ["Ba", 0.3698, 0.4027, 0.7542], ["O", 0.4097, 0.39, 0.6778], ["O", 0.0382, 0.0223, 0.5224], ["Ba", 0.243, 0.7222, 0.9387], ["Ba", 0.3046, 0.3509, 0.5613], ["O", 0.5215, 0.7506, 0.4584], ["O", 0.7461, 0.4164, 0.8159], ["O", 0.5226, 0.5389, 0.3841], ["Ba", 0.0145, 0.0207, 0.9683], ["O", 0.6075, 0.1544, 0.9785], ["O", 0.7139, 0.9609, 0.5666], ["Ba", 0.4604, 0.6456, 0.7059], ["O", 0.779, 0.9571, 0.4614], ["Ba", 0.0172, 0.2718, 0.404], ["O", 0.5786, 0.1522, 0.7304], ["Ba", 0.4949, 0.4624, 0.6244], ["O", 0.1493, 0.53, 0.4434], ["Ba", 0.3639, 0.8785, 0.6707], ["Ba", 0.6986, 0.7403, 0.5634], ["Ba", 0.0703, 0.6328, 0.7228], ["O", 0.6303, 0.1126, 0.3619], ["O", 0.9434, 0.4573, 0.377], ["Ba", 0.7411, 0.7894, 0.9539], ["O", 0.1306, 0.8075, 0.5889], ["O", 0.2067, 0.0224, 0.6697], ["O", 0.0895, 0.6738, 0.9024], ["Ba", 0.7473, 0.5367, 0.7669], ["O", 0.9026, 0.094, 0.7358], ["Ba", 0.3979, 0.7233, 0.5964], ["O", 0.7771, 0.111, 0.8188], ["Ba", 0.7387, 0.497, 0.3952], ["O", 0.0682, 0.2729, 0.683], ["O", 0.877, 0.8967, 0.3662], ["O", 0.4616, 0.9834, 0.3886], ["O", 0.284, 0.5055, 0.9537], ["Ba", 0.4954, 0.0735, 0.5779], ["O", 0.3852, 0.3778, 0.3584], ["Ba", 0.7823, 0.309, 0.4618], ["O", 0.0292, 0.0593, 0.3875], ["O", 0.6195, 0.6365, 0.986], ["Ba", 0.2166, 0.2985, 0.9391], ["Ba", 0.1515, 0.6192, 0.5608], ["Ba", 0.7716, 0.0304, 0.4071], ["Ba", 0.9681, 0.5754, 0.4928], ["Ba", 0.4281, 0.0248, 0.7512], ["O", 0.5562, 0.5767, 0.5632], ["O", 0.4176, 0.8161, 0.9787], ["O", 0.7781, 0.2626, 0.3961], ["O", 0.259, 0.9605, 0.4601], ["O", 0.7372, 0.7195, 0.3955], ["O", 0.5794, 0.4778, 0.7375], ["Ba", 0.2155, 0.5105, 0.6611], ["Ba", 0.5183, 0.2556, 0.5075], ["O", 0.2465, 0.2312, 0.3962], ["O", 0.4887, 0.072, 0.8081], ["O", 0.2902, 0.719, 0.5238], ["O", 0.8637, 0.39, 0.8933], ["O", 0.8257, 0.5277, 0.4493], ["Ba", 0.4855, 0.9715, 0.4614], ["Ba", 0.4956, 0.4671, 0.9564], ["Ba", 0.9829, 0.2303, 0.529], ["O", 0.9655, 0.0056, 0.6184], ["O", 0.7971, 0.0015, 0.9549], ["O", 0.0139, 0.2384, 0.9605], ["Ba", 0.2601, 0.9687, 0.5253], ["Ba", 0.2862, 0.5118, 0.3993], ["Ba", 0.8939, 0.2866, 0.8386], ["O", 0.5953, 0.4125, 0.9088], ["O", 0.8414, 0.7118, 0.5221], ["Ba", 0.0181, 0.7863, 0.6423], ["O", 0.2826, 0.1395, 0.5624], ["O", 0.5208, 0.295, 0.5752], ["O", 0.8986, 0.4771, 0.7319], ["Ba", 0.7342, 0.6698, 0.6565], ["O", 0.5158, 0.8564, 0.7196], ["O", 0.3738, 0.4063, 0.5028], ["Ba", 0.481, 0.2985, 0.8671], ["Ba", 0.7414, 0.2466, 0.9269], ["Ba", 0.7193, 0.5205, 0.8719], ["O", 0.4166, 0.3339, 0.8093], ["Ba", 0.7136, 0.9712, 0.7213], ["Ba", 0.961, 0.525, 0.9304], ["Ba", 0.5101, 0.7524, 0.3988], ["O", 0.2788, 0.529, 0.6013], ["Ba", 0.7479, 0.7433, 0.4643], ["O", 0.1857, 0.4737, 0.7332], ["O", 0.0239, 0.7635, 0.4601], ["Ba", 0.2755, 0.1826, 0.8114], ["Ba", 0.9462, 0.0399, 0.7873], ["Ba", 0.4406, 0.0855, 0.9308], ["Ba", 0.4985, 0.229, 0.4012], ["O", 0.1327, 0.5939, 0.3609], ["Ba", 0.9513, 0.881, 0.5608], ["O", 0.7056, 0.4384, 0.642], ["O", 0.9533, 0.8005, 0.9636], ["O", 0.5813, 0.1871, 0.4525], ["O", 0.2782, 0.7553, 0.3953]]}, "definitions": "The barrier for holes is the channel's valence edge less the insulator's, and that for electrons is the insulator's conduction edge less the channel's. By our own rule, the glass's valence edge passes over one filled level for every 20 anions, which in oxides usually puts it 0.2 to 0.7 eV under the highest, and with nitrogen can put it further. Its conduction edge passes over up to as many empty levels that are spread over fewer than ten atoms.", "run_times": ["r²SCAN and HSE06 on the channel's crystal in our DFT code (8 atoms): 279 s on 16 vCPUs (AMD EPYC).", "melt, quench and vibrations of the glass with PET-MAD, 6 runs (88 atoms): 935 to 1,506 s each on 4 vCPUs (AMD EPYC).", "r²SCAN relaxation of the glass in our DFT code, 6 runs (88 atoms): 201 to 2,735 s each on 16 vCPUs (AMD EPYC, Intel Xeon).", "levels of the glass in our DFT code, once with HSE06 and twice with dielectric-dependent PBE0, 6 runs (88 atoms): 299 to 526 s each on 16 vCPUs (AMD EPYC, Intel Xeon).", "melt and quench of the insulator on the channel with PET-MAD, 10 runs (222 atoms): 567 to 1,236 s each on 16 vCPUs (AMD EPYC, Intel Xeon).", "r²SCAN relaxation of the stack in our DFT code, 10 runs (222 atoms): 486 to 791 s each on 16 vCPUs (AMD EPYC, Intel Xeon)."]}